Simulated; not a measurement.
{"formula": "BaTa(PO4)2", "space_group": "C2/m", "property": "a calculation that gave no result", "of": {"calculation": "a search for hops corrected by DFT", "settings": {"ion": "Ba", "by": "interstitial", "directions": 3}}, "method": {"name": "a search for hops corrected by DFT, for the crystal as relaxed in r²SCAN", "program": "UPET 0.3.1, and the DFT code"}, "notes": ["The remaining notes are on the crystal's structure and ground state.", "The magnetic orders were compared without spin–orbit coupling, which is strong on Ta, and can change which is lowest.", "r²SCAN can choose the wrong magnetic order, or give one to a crystal that really has none."], "caution": "The crystal's structure or ground state is in some doubt; see the notes after the results.", "structure": {"cell": {"a": 8.424, "b": 5.249, "c": 7.971, "beta": 95.15}, "sites": [["Ba", "2a", 0, 0, 0], ["Ta", "2c", 0, 0, 0.5], ["P", "4i", 0.3655, 0, 0.7171], ["O", "4i", 0.2272, 0, 0.5753], ["O", "4i", 0.311, 0, 0.8924], ["O", "8j", 0.035, 0.2579, 0.3076]], "relaxed_in": "r²SCAN", "starting_structure": "a calculated one from the Alexandria database"}, "ground_state": {"method": "r²SCAN", "program": "dft", "energy_above_hull_meV_per_atom": 72, "magnetic_order": "antiferromagnetic"}, "notes_on_the_results": {"notes": ["No barrier is given for interstitial Ba in all three directions, since DFT didn't settle the saddle in 10 steps from the learned potential's structure. The search ran in the learned potential PET-OMat, in a supercell of 48 atoms that repeats every 9.5 Å, with the crystal's lattice held. The interstitial is made by adding Ba²⁺, against a uniform background charge. As the potential relaxes it in this supercell, without DFT, the interstitial can rest in several forms. The lowest turned up only along one of the paths, and is at (0.32, 0.00, 0.21), with 8 O at 2.50 to 2.90 Å, 3 more O at 2.92 to 3.22 Å, 3 P at 3.14 to 3.38 Å and 3 Ba at 3.51 to 3.76 Å (1 atom of P has moved 1.3 Å). Form A, which is 1.06 eV higher, is at (0.29, 0.00, 0.25), with 10 O at 2.60 to 2.91 Å and 3 P at 3.00 to 3.16 Å. Energies are counted from the interstitial's lowest form, and the potential's values, in the same supercell, are in brackets. Those values, all of the potential's other figures below and the lengths of the hops come from structures that the potential relaxed and DFT didn't. The hop calculated in r²SCAN is one of 5.14 Å in the ac plane, with its saddle at 3.52 eV (2.80). DFT's steps broke off before they had settled the saddle at 3.52 eV, so that energy is only the last step's, and is no result. The potential's own energies, on structures that it relaxed and DFT didn't, give 2.80 eV in this supercell. Taken as they stand, DFT's give a path in all three directions at 3.52 eV. That figure comes from a run that broke down, so it is no result. The path also needs 2 other kinds of hop, with lower saddles, which only the potential calculated. In the supercell the potential has 1.88 eV for the saddle that limits its own easiest path, and on the same structures, with no atom moved, a second potential, MACE-MPA-0, has 1.50 eV.", "The remaining notes are on the crystal's structure and ground state.", "Without a U, the gap in r²SCAN of a compound with moments on an open d shell can be several times too narrow."]}, "run_times": {"this_calculation": ["The learned potential PET-OMat, relaxations and nudged elastic bands for an interstitial's hops, then single points of the smaller cell in MACE-MPA-0 (49 atoms, at least 9 paths, minima and saddles relaxed again with 289 atoms): 57 min on 16 vCPUs (AMD EPYC).", "The learned potential PET-OMat, finite-difference Hessian to precondition DFT's steps, 2 runs (49 atoms): 22 to 26 s each on 4 vCPUs (Intel Xeon).", "r²SCAN single point, 17 runs (49 atoms, 9 k-points, spin-polarised, charged cell): 12 to 46 s each on 16 vCPUs, summing to 6.8 min.", "Together these used 17 vCPU-hours."]}}